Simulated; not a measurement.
{"formula": "BaCa2Al9", "space_group": "R-3m", "property": "core-level shift in X-ray photoemission", "of": {"line": "Al 2p", "reference": "aluminium, in space group 225"}, "method": {"name": "r²SCAN without spin–orbit coupling, with a core electron lifted to the Fermi level on one atom in a supercell of 48 atoms, and the valence electrons relaxed (ΔSCF). Our own script subtracts the reference crystal's result", "program": "VASP 6.6.1", "known_error": "In our tests on 43 lines of metals it missed the measured shifts by 0.3 eV on average, and Pd's and Pt's in intermetallics were about 0.6 too high."}, "notes": ["The sites of Al are numbered as the structure lists them, and a value without a site is the mean over its atoms.", "A positive shift is a higher binding energy than the reference's. The initial-state part is from the level's depth in the ground state, and the screening part is positive where the hole is screened less well than in the reference. Satellites, vibrations and surfaces are left out.", "The level's depth is from the crystal's own cell, and the screening part from two runs of the supercell with the same settings, with the hole and without. There the hole's atom is a species of its own, and the others may have softer PAW files.", "The reference was calculated at its measured structure."], "values": {"binding_energy_from_the_fermi_level_eV": 72.32, "binding_energy_shift_eV": -0.38, "initial_state_part_eV": -0.32, "screening_part_eV": -0.06, "binding_energy_from_the_fermi_level_by_site_eV": {"Al1": 72.19, "Al2": 72.5, "Al3": 72.29}, "binding_energy_shift_by_site_eV": {"Al1": -0.51, "Al2": -0.2, "Al3": -0.41}, "initial_state_part_by_site_eV": {"Al1": -0.44, "Al2": -0.05, "Al3": -0.38}, "screening_part_by_site_eV": {"Al1": -0.07, "Al2": -0.14, "Al3": -0.03}, "counted_from": "the Fermi level", "reference_counted_from": "the Fermi level"}, "structure": {"cell": {"a": 5.769, "c": 26.679}, "sites": [["Ba", "3a", 0, 0, 0], ["Ca", "6c", 0, 0, 0.1422], ["Al", "3b", 0, 0, 0.5], ["Al", "6c", 0, 0, 0.3358], ["Al", "18h", 0.1629, 0.8371, 0.2498]], "relaxed_in": "r²SCAN", "starting_structure": "a calculated one from the Alexandria database"}, "ground_state": {"method": "r²SCAN", "program": "our DFT code", "energy_above_hull_meV_per_atom": 41, "magnetic_order": "none"}, "run_times": {"this_property": ["VASP, r²SCAN ground state with its core levels, 2 runs: 12 s (1 atom, 23×23×23 k-mesh) and 67 s (12 atoms, 392 k-points) on 16 vCPUs (AMD EPYC).", "VASP, r²SCAN ΔSCF core-level binding energy from a ground state and a core-hole run, 4 runs: from 77 s (27 atoms, 4×4×4 k-mesh) to 5.9 min (48 atoms, 3×3×3 k-mesh) on 16 vCPUs, summing to 18 min.", "Together these used 5.1 vCPU-hours.", "Its runs, timed or not, include those on its reference."]}}